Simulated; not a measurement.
{"material": "amorphous ZnSnO₃", "defect": "P in place of Sn", "method": "These results are calculated by density functional theory, in the hybrid HSE06 unless a key names another functional. The film is modelled by 6 periodic cells, with no surface, which were chosen from 8 for a low energy and a wide gap. First the learned potential PET-MAD-S 1.6 quenched them from the melt at about 60 K/ps, with springs to keep hot anions from pairing. r²SCAN then aged each by keeping whichever of over 100 local disturbances lowered it, and r²SCAN+rVV10 relaxed it to zero stress. Plain r²SCAN then relaxed its atoms once more. Each site is a random Sn atom of a cell. The film only relaxes about the defect, and isn't melted or annealed with it, so an impurity that was there during growth may be bonded otherwise. Our plane-wave PAW DFT code relaxed each charge at fixed volume and spin, first in r²SCAN (500 eV) from distorted starts and from the neighbouring charges' structures, and then in HSE06 (450 eV) from the best of those, at the k-point (¼, ¼, ¼), with Γ too for the band edges. Spin–orbit coupling and zero-point motion are left out. Charged cells have Kumagai and Oba's correction, and vertical levels that of Gake et al., both in our own code, with the film's dielectric constants from perturbation theory in r²SCAN, at Γ in one to three of its cells.", "known_error": "In our tests, mostly on vacancies, H and main-group guests in oxides and nitrides, a site's thermodynamic level in HSE06 moved by 0.05 eV in VASP at the same structures (root mean square), by 0.2 in a cell four times as large, and by 0.2 with 60% more starts, which moved a mean of six sites by 0.1. Most hardly moved, and a few by 1 eV or more. Those starts moved HSE06's vertical levels by 0.4 eV, and formation energies in both HSE06 and r²SCAN by 0.2, apart from two sites in Si₃N₄. Where we compared them, HSE06's gaps of such cells lay from about 1.5 eV under measured ones (SiO₂ and AlN) to about 1 over (Nb₂O₅), so whether a level near an edge is in a real film's gap isn't settled.", "check_against_measurements": "In HSE06, eleven vertical levels in amorphous oxides were 0.9 eV from measured absorption, photoemission and detrapping energies (root mean square), which misses our bar of 0.6, though an absorption also has the attraction that these leave out. The error in a change was 1.2 eV, against 2.1 for predicting none. HSE06's thermodynamic levels in two silicate glasses failed against redox potentials in melts: under 80% of pairs were in order, and changes were worse than predicting none. A melt compensates each charge and these cells don't, and the errors follow the defect's charge, by about 1 eV for each unit.", "definitions": "A level is the Fermi level at which two relaxed charges are equal in energy, whatever barrier lies between them. A vertical level keeps the atoms of its first charge, and has no attraction between electron and hole. Each method's edges are its own highest filled and lowest empty levels of the same cell with nothing added. They can be tail states, and they and the film's own traps can lie on the miscoordinated atoms that a fast quench leaves. U is the level at which a charge gains an electron less that at which it loses one. It is given only at sites where every carrier is on or beside the defect, and the spin on the P changes in both steps with no bond between anions made or broken, so its mean needn't be the difference of the mean levels. A carrier counts as spread if under about half of it lies in a sphere of 15 atoms' volume. So small a cell can't hold a shallow, hydrogen-like state. A state with no unpaired electron is spin-restricted. Each method has its own state of each charge, which is the lowest that it found, except that one with a spread carrier has to be 0.7 eV lower to count, and one with a carrier trapped elsewhere 0.5 eV. Charges that weren't tried can be lower, as the film itself can trap further carriers. A bond is any contact within 0.45 Å of the covalent radii's sum that no third atom bridges at over 80°. Formation energies have the Fermi level at the method's own valence edge, and exchange atoms with black P and grey Sn. They leave out what the glass itself gained, where undoing the defect shows a gain. If the P held all the change, its formal valence would be the charge plus 4.", "charges_tried": ["+1", "0", "−1"], "sites": 6, "levels": [{"charges": "+1/0", "above_valence_edge_in_hse06_ev": null, "below_conduction_edge_in_hse06_ev": null, "above_valence_edge_by_site_in_hse06_ev": [null, null, null, null, null, null], "notes_on_hse06": ["At all 6 sites there is no value, as a carrier is spread over the cell at charge 0."]}, {"charges": "0/−1", "above_valence_edge_in_hse06_ev": null, "below_conduction_edge_in_hse06_ev": null, "above_valence_edge_by_site_in_hse06_ev": [null, null, null, null, null, null], "notes_on_hse06": ["At 4 of the 6 sites there is no value, as a carrier is spread over the cell at charge 0.", "At 2 of the 6 sites there is no value, as a carrier is spread over the cell at charge 0 and −1."]}, {"charges": "+1/−1", "above_valence_edge_in_hse06_ev": {"mean": 3.07, "standard_deviation": 0.2, "sites": 4}, "below_conduction_edge_in_hse06_ev": {"mean": -0.61, "standard_deviation": 0.24, "sites": 4}, "above_valence_edge_by_site_in_hse06_ev": [3.37, null, 2.97, 3.04, 2.92, null], "above_valence_edge_where_all_carriers_are_on_or_beside_the_defect_in_hse06_ev": {"mean": 3.37, "sites": 1}, "above_valence_edge_in_r2scan_ev": {"mean": 2.03, "standard_deviation": 0.05, "sites": 3}, "notes_on_hse06": ["At 4 of the 6 sites it lies above the conduction edge, so charge −1 is at best metastable.", "At 3 of the 6 sites a carrier lies mainly on the film's atoms beyond the defect's first neighbours at charge −1, in a trap that the film has anyway or that the defect made.", "At 2 of the 6 sites there is no value, as a carrier is spread over the cell at charge −1."]}], "vertical_levels": [{"from_charge": "−1", "to_charge": "0", "above_valence_edge_in_hse06_ev": {"mean": 0.32, "sites": 1}, "below_conduction_edge_in_hse06_ev": {"mean": 2.09, "sites": 1}, "above_valence_edge_by_site_in_hse06_ev": [0.32, null, null, null, null, null], "notes_on_hse06": ["At 5 of the 6 sites there is no value, as a carrier lay away from the defect, the orbital nearest the gap wasn't the defect's, the changed state wasn't found on it, or a calculation failed. The mean leaves such sites out."]}], "states_in_hse06": [{"charge": "+1", "sites_where_it_is_the_lowest_of_the_charges_tried_somewhere_in_the_gap": 6, "sites_by_unpaired_electrons": {"0": 6}, "bonds_of_the_added_P": {"O": {"mean_number": 4.0, "mean_length_angstrom": 1.54}}, "formation_energy_in_r2scan_ev": {"mean": -2.7, "standard_deviation": 0.63, "sites": 6}}, {"charge": "0", "sites_by_where_its_carriers_lie": {"some spread over the cell": 6}, "sites_where_it_is_the_lowest_of_the_charges_tried_somewhere_in_the_gap": 0}, {"charge": "−1", "sites_by_where_its_carriers_lie": {"some trapped elsewhere in the film": 3, "some spread over the cell": 2, "on or beside the defect": 1}, "sites_where_it_is_the_lowest_of_the_charges_tried_somewhere_in_the_gap": 0, "sites_by_unpaired_electrons": {"0": 4}, "the_guests_spin_and_bonds_are_of": "the 1 of these sites with no carrier elsewhere", "bonds_of_the_added_P": {"O": {"mean_number": 3.0, "mean_length_angstrom": 1.56}, "Sn": {"mean_number": 1.0, "mean_length_angstrom": 2.63}}, "formation_energy_in_r2scan_ev": {"mean": 1.53, "standard_deviation": 0.6, "sites": 3}}], "film": {"cells": 6, "atoms_in_a_cell": {"O": 63, "Sn": 21, "Zn": 21}, "atoms_of_all_its_cells_by_number_of_bonds_in_r2scan": {"O": {"2": 3, "3": 251, "4": 124}, "Sn": {"4": 1, "5": 35, "6": 90}, "Zn": {"3": 5, "4": 87, "5": 31, "6": 3}}, "density_in_r2scan_rvv10_g_per_cm3": 6.31, "static_dielectric_constant_in_r2scan": 15.21, "electronic_dielectric_constant_in_r2scan": 4.31, "gap_in_hse06_ev": 2.5, "gap_in_r2scan_ev": 1.29, "cells_found_to_trap_one_hole_stably_with_nothing_added_in_hse06": "6 of 6", "level_of_that_hole_above_valence_edge_in_hse06_ev": {"mean": 0.72, "standard_deviation": 0.16, "sites": 6}, "cells_found_to_trap_one_electron_stably_with_nothing_added_in_hse06": "0 of 6"}, "run_times": ["a batch of r²SCAN relaxations in our DFT code, 80 runs (105 atoms): 14 to 1,299 s each on 16 vCPUs (AMD EPYC).", "a batch of r²SCAN single points in our DFT code, 6 runs (105 atoms): 11 to 14 s each on 16 vCPUs (AMD EPYC).", "a batch of HSE06 relaxations in our DFT code, 32 runs (105 atoms): 76 to 635 s each on 16 vCPUs (AMD EPYC).", "a batch of HSE06 single points in our DFT code, 7 runs (105 atoms): 33 to 193 s each on 16 vCPUs (AMD EPYC)."]}